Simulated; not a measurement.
{"formula": "ZrCu4Ag", "space_group": "F-43m", "property": "surface energy and work function", "of": {"face": "(1 1 0)", "terminations": ["2 Cu, with ZrCu2Ag at 1.23 Å beneath it as cut", "ZrCu2Ag, with 2 Cu at 1.23 Å beneath it as cut"]}, "method": {"name": "r²SCAN on a slab", "program": "dft", "known_error": "In our r²SCAN tests, work functions were 0.2 eV too low on average and up to 0.7 (37 faces of 16 crystals), and five elements' mean surface energies within 21% of measurement; compounds' are untested."}, "notes": ["The surface stress is rough: in our test on one face of a metal, it went from 0.8 to 1.9 N/m with the mesh and the thickness.", "The cut breaks 20.6 Cu–Ag (2.87 Å), 20.6 Zr–Cu (2.88 Å), 17.6 Cu–Cu (2.44 to 2.46 Å) and 5.9 Zr–Ag (3.00 Å) bonds per nm², for the two new faces together.", "The slab's two sides differ, so its energy and stress are their means, and any pair of numbers is in the order of the terminations.", "The slab is bare and stoichiometric. A learned potential (PET-OMat) chose its cut and starting positions, from which r²SCAN relaxed it, with its middle held. A reconstruction may have been missed, and no other thickness was tried."], "values": {"mean_surface_energy_J_per_m2": 1.88, "work_function_eV": [4.51, 3.89], "mean_tensile_surface_stress_averaged_over_directions_N_per_m": 1.5, "outer_atoms_move_out_from_slab_middle_A": [{"Cu": -0.07}, {"Zr": -0.22, "Cu": -0.07, "Ag": -0.17}]}, "structure": {"cell": {"a": 6.935}, "sites": [["Zr", "4a", 0, 0, 0], ["Cu", "16e", 0.6244, 0.6244, 0.6244], ["Ag", "4c", 0.25, 0.25, 0.25]], "relaxed_in": "r²SCAN", "starting_structure": "a calculated one from the Materials Project", "slab": {"atoms": 30, "thickness_A": 12.3, "surface_cell": {"a": 4.9, "b": 6.93, "gamma": 90.0}}}, "ground_state": {"method": "r²SCAN", "program": "dft", "energy_above_hull_meV_per_atom": 0, "magnetic_order": "none"}, "notes_on_the_results": {"notes": ["Another cut of this face gives 1.9 J/m²."]}, "run_times": {"this_property": ["The learned potential PET-OMat, first guess at the structure, which DFT may not use (6 atoms): 7 s on 4 vCPUs (Intel Xeon).", "The learned potential PET-OMat, screening and relaxations of candidate slabs, 3 runs (at most 112 atoms): from 35 s (1 face) to 2.0 min (7 faces) on 16 vCPUs, summing to 3.5 min.", "r²SCAN relaxation in a fixed cell (24 atoms, 64 k-points, cell with vacuum, 5 steps): 4 s on one H100 GPU.", "r²SCAN relaxation in a fixed cell, 5 runs (cell with vacuum): from 19 s (24 atoms, 64 k-points, 4 steps) to 2.3 min (60 atoms, 36 k-points, 5 steps) on 16 vCPUs (AMD EPYC), summing to 5.8 min.", "r²SCAN single point, 4 runs (cell with vacuum): from 20 s (24 atoms, 144 k-points) to 77 s (30 atoms, 96 k-points) on 16 vCPUs (AMD EPYC), summing to 3.9 min.", "r²SCAN single point, 5 runs: from 50 s (24 atoms, 144 k-points, cell with vacuum) to 4.5 min (6 atoms, 2,592 k-points) on 4 vCPUs, summing to 11 min.", "r²SCAN single point (60 atoms, 64 k-points, cell with vacuum): 7 s on one H100 GPU.", "Together these used 4.3 vCPU-hours and 11 s of an H100.", "These runs were for 6 cuts of its faces together."]}}